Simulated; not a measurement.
{"formula": "SrGe2", "space_group": "P-3m1", "property": "relaxed structure and ground state", "method": {"name": "r²SCAN+D3", "program": "dft", "in_general": "The crystal is relaxed with density functional theory in a plane-wave PAW code, using r²SCAN+D3, with spin. That is r²SCAN, a meta-GGA functional, with the D3(BJ) correction for dispersion forces. DFT starts from a learned potential's guess (PET-MAD or PET-OMat) where that lies near the starting structure, and from the starting structure too where the guess goes far. A few collinear magnetic orders are tried wherever a moment survives, and the relaxation keeps the starting symmetry unless such an order lowers it. All this is at 0 K, for perfectly ordered crystals, without zero-point energy, spin–orbit coupling or a Hubbard U. D3 adds an attraction between pairs of atoms, whose strength goes by their elements and their numbers of neighbours. It is used with Becke–Johnson damping and without its three-body term. D4 has one, but its pair terms differ too, since they depend on charges and have other fitted numbers. In the binding between layers, chains or molecules, that difference outweighed the triples in about half of 38 crystals that we compared. For some elements the pairs' strength can change abruptly with the number of neighbours, which put steps of up to 75 meV per atom in the energies of their measured crystals as we scaled the cells. Such steps turned up with Cr, Mn, Fe, Co, Ni, Ge, Mo, Tc, Ru, Pd, In, Sn, W, Re, Tl and Pb, though seldom with some of them."}, "notes": ["The dispersion term of r²SCAN+D3 can change abruptly with an atom's number of neighbours. As we scaled measured crystals' cells, this put steps of up to 5 meV per atom in the energies of some with Ge. We didn't check this crystal or its elements' references for such a step. One could make its cell and energy wrong."], "values": {"volume_Å3_per_atom": 24.89, "density_g_per_cm3": 5.18, "formation_energy_eV_per_atom": -0.598, "band_gap_eV": 0.0, "magnetic_order": "none"}, "structure": {"cell": {"a": 4.103, "c": 5.122}, "sites": [["Sr", "1a", 0, 0, 0], ["Ge", "2d", "1/3", "2/3", 0.4043]], "relaxed_in": "r²SCAN+D3", "starting_structure": "a measured one from the Crystallography Open Database", "before_relaxation": {"space_group": "P-3m1", "cell": {"a": 4.104, "c": 5.165}, "sites": [["Sr", "1a", 0, 0, 0], ["Ge", "2d", "1/3", "2/3", 0.406]]}}, "measured": ["Measured at an unlisted temperature: a = 4.104 Å and c = 5.165 Å (Zeitschrift für Naturforschung B 34, 524, 1979; COD 7221212). That crystal was made under high pressure. The relaxed volume is 0.9% smaller. In the measured cell, the relaxed fractional coordinates put every atom within 0.01 Å of its measured place."], "notes_on_the_results": {"notes": ["Relaxed SrGe₂: space group P-3m1, 3 atoms in the primitive cell, 24.89 Å³ per atom, 5.18 g/cm³", "Neighbours: Sr has 6 Ge at 3.15 Å [octahedron, angles 81 to 99°]. Ge has 3 Ge at 2.56 Å and 3 Sr at 3.15 Å.", "Formation energy: −0.598 eV per atom, from fcc Sr (space group Fm-3m, ferromagnetic in r²SCAN+D3, unlike the real metal; the moments lower it by about 8 meV per atom) and Ge (space group Fd-3m).", "Magnetism: no moments survive from a start with parallel spins.", "Band gap (r²SCAN+D3): none, as the valence and conduction bands overlap, by at least 0.38 eV. The density of states at the Fermi level, averaged over about 0.1 eV, is 0.09 per eV per atom."]}, "run_times": {"this_calculation": ["r²SCAN+D3 single point, 3 runs (3 atoms): from 5 s (144 k-points, spin-polarised) to 7 s (525 k-points, spin-polarised, light settings) on 4 vCPUs, summing to 17 s.", "r²SCAN+D3 relaxation, 2 runs (3 atoms, 5 steps): 5 s (288 k-points) and 9 s (486 k-points) on 4 vCPUs (Intel Xeon).", "r²SCAN+D3 relaxation (3 atoms, 3,328 k-points, 6 steps): 6 s on 16 vCPUs (AMD EPYC).", "r²SCAN+D3 single point with band energies, 3 runs (3 atoms, 800 k-points): from 3 s (bands at 48 k-points) to 12 s (bands at 359 k-points) on 4 vCPUs, summing to 22 s.", "r²SCAN+D3 single point with band energies (3 atoms, 800 k-points, bands at 1,210 k-points): 5 s on 16 vCPUs (AMD EPYC).", "s-dftd3, D3 dispersion energies at several volumes (3 atoms): 1 s on 4 vCPUs (Intel Xeon).", "Together these used 6.5 vCPU-minutes."]}}